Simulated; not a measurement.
{"formula": "K2NaBiF6", "space_group": "P2_1/c", "property": "band gap", "method": {"name": "HSE06, without phonons or spin–orbit coupling, but for the values that name the coupling", "program": "dft", "known_error": "In our tests on 56 compounds of Tl, Pb or Bi, HSE06 without spin–orbit coupling missed the measured gap by 0.5 eV on average, and was usually too wide."}, "notes": ["The change that spin–orbit coupling makes to the gap is from HSE06 made self-consistent with it.", "In our tests on 16 gaps under 4 eV, HSE06 with the coupling was 0.2 eV narrower than measured on average, and it can be 1 eV narrower in an ionic crystal.", "Coordinates of k are in the reciprocal axes of the conventional cell."], "values": {"band_gap_eV": 6.44, "gap_type": "indirect", "valence_top_at": "zone-boundary point k = (0.5, 0.5, 0)", "conduction_bottom_at": "zone-boundary point k = (0, 0.5, 0.5)", "least_direct_gap_eV": 6.48, "least_direct_gap_at": "zone-boundary point k = (0, 0.5, 0.5)", "band_gap_with_spin_orbit_eV": 5.49, "least_direct_gap_with_spin_orbit_eV": 5.54}, "structure": {"cell": {"a": 6.162, "b": 6.329, "c": 10.635, "beta": 124.59}, "sites": [["K", "4e", 0.2325, 0.0501, 0.7478], ["Na", "2a", 0, 0, 0], ["Bi", "2d", 0.5, 0, 0.5], ["F", "4e", 0.159, 0.2041, 0.4522], ["F", "4e", 0.2449, 0.7111, 0.4474], ["F", "4e", 0.3461, 0.0354, 0.251]], "relaxed_in": "r²SCAN", "starting_structure": "a calculated one from the Alexandria database"}, "ground_state": {"method": "r²SCAN", "program": "dft", "energy_above_hull_meV_per_atom": 26, "band_gap_eV": 5.53, "band_gap_with_spin_orbit_eV": 4.59, "magnetic_order": "none"}, "run_times": {"this_property": ["HSE06 single point with band energies, 3 runs (20 atoms): from 19 s (18 k-points, bands at 1 k-point) to 27 s (12 k-points, bands at 2 k-points) on 16 vCPUs (Intel Xeon), summing to 69 s.", "HSE06+SOC single point with band energies (20 atoms, 12 k-points, bands at 2 k-points): 62 s on 32 vCPUs (Intel Xeon).", "Together these used 51 vCPU-minutes."]}}